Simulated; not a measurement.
{"formula": "C28H46Mn", "space_group": "P-1", "property": "Bader charges", "method": {"name": "r²SCAN+rVV10, with Bader's analysis of the density", "program": "our DFT code", "known_error": "In our tests on over 100 crystals, our DFT code's and VASP's mean charges of an element differed by 0.01 e in the median, and by about 0.3 e at most, in perchlorates, where our DFT code's match a calculation with all the electrons."}, "notes": ["Sites are numbered by element in the order of the structure's list, and are given only where an element's atoms differ by 0.05 e or more.", "A Bader charge is not an oxidation state: in a salt it's usually smaller, and in an alloy it also counts how the atoms share the space.", "Our own script averages the atoms' charges, and gives any maximum of the density on a bond between two like atoms of a non-metal or metalloid to those atoms.", "The remaining notes are on the crystal's structure and ground state.", "Without a U, the gap in r²SCAN+rVV10 of a compound with moments on an open d shell can be several times too narrow.", "r²SCAN+rVV10 can choose the wrong magnetic order, or give one to a crystal that really has none."], "caution": "The crystal's structure or ground state is in some doubt; see the notes after the results.", "structure": {"cell": {"a": 8.437, "b": 8.853, "c": 9.04, "alpha": 82.88, "beta": 81.49, "gamma": 62.08}, "sites": [["Mn", "1a", 0, 0, 0], ["C", "2i", 0.0473, 0.2043, 0.2548], ["C", "2i", 0.0541, 0.6183, 0.6816], ["C", "2i", 0.0657, 0.8171, 0.8471], ["C", "2i", 0.1069, 0.7325, -0.0075], ["C", "2i", 0.1753, 0.9041, 0.8075], ["C", "2i", 0.1917, -0.0023, 0.66], ["C", "2i", 0.2321, 0.1778, 0.1797], ["C", "2i", 0.2559, 0.1297, 0.6744], ["C", "2i", 0.2402, 0.7643, 0.0422], ["C", "2i", 0.2811, 0.8701, 0.9284], ["C", "2i", 0.2799, 0.5643, 0.2726], ["C", "2i", 0.3138, 0.7101, 0.1927], ["C", "2i", 0.3216, 0.8695, 0.5456], ["C", "2i", 0.5146, 0.6602, 0.1796], ["H", "2i", 0.0213, 0.3957, 0.3998], ["H", "2i", 0.049, 0.6539, 0.0534], ["H", "2i", 0.0682, 0.1084, 0.349], ["H", "2i", 0.0582, 0.0652, 0.6183], ["H", "2i", 0.0738, 0.5187, 0.772], ["H", "2i", 0.1729, 0.2162, 0.7621], ["H", "2i", 0.187, 0.5947, 0.6271], ["H", "2i", 0.2188, 0.2676, 0.0819], ["H", "2i", 0.1362, 0.6009, 0.2954], ["H", "2i", 0.2522, 0.2057, 0.5687], ["H", "2i", 0.2428, 0.8207, 0.2622], ["H", "2i", 0.3058, 0.2002, 0.2573], ["H", "2i", 0.3127, 0.0482, 0.1426], ["H", "2i", 0.2731, 0.7802, 0.5246], ["H", "2i", 0.3952, 0.0667, 0.7022], ["H", "2i", 0.3401, 0.9351, 0.4389], ["H", "2i", 0.3755, 0.9194, 0.9328], ["H", "2i", 0.3381, 0.5254, 0.3795], ["H", "2i", 0.3433, 0.4529, 0.2045], ["H", "2i", 0.4535, 0.7947, 0.5878], ["H", "2i", 0.4397, 0.3649, 0.709], ["H", "2i", 0.4557, 0.2387, 0.878], ["H", "2i", 0.4062, 0.4559, 0.8815]], "relaxed_in": "r²SCAN+rVV10", "starting_structure": "a measured one from the Crystallography Open Database"}, "values": {"mean_charges_e": {"Mn": 0.95, "C": -0.04, "H": 0.01}, "charges_of_unlike_sites_e": {"C1": 0.09, "C2": -0.01, "C3": -0.14, "C4": -0.19, "C5": -0.14, "C6": 0.09, "C7": -0.02, "C8": -0.01, "C9": -0.12, "C10": -0.18, "C11": -0.02, "C12": 0.09, "C13": -0.02, "C14": -0.02, "H1": 0.0, "H2": 0.04, "H3": -0.01, "H4": -0.01, "H5": 0.0, "H6": 0.01, "H7": 0.0, "H8": 0.0, "H9": 0.0, "H10": 0.0, "H11": 0.0, "H12": 0.0, "H13": 0.0, "H14": 0.0, "H15": 0.0, "H16": 0.0, "H17": 0.05, "H18": 0.0, "H19": 0.01, "H20": 0.0, "H21": 0.0, "H22": -0.01, "H23": 0.03}, "mean_basin_volumes_Å3": {"Mn": 11.3, "C": 9.1, "H": 7.0}}, "ground_state": {"method": "r²SCAN+rVV10", "program": "our DFT code", "energy_above_hull_meV_per_atom": 77, "magnetic_order": "ferromagnetic", "kind_of_order_is_decided_in_this_method": false}, "notes_on_the_results": {"notes": ["The remaining notes are on the crystal's structure and ground state.", "The crystal's relaxation moved far from the starting structure.", "Its volume ends 9% smaller than in the measured structure from which it began. The calculation leaves out thermal and zero-point expansion.", "The magnetic order is undecided, since the lowest states are too close to rank with confidence. The spins lie 8.4 Å or more apart and hardly couple, so they would be paramagnetic at all but the lowest temperatures."]}, "run_times": {"this_property": ["Our DFT code, r²SCAN+rVV10 single point with Bader charges (75 atoms, 80 k-points, spin-polarised): 85 s on 16 vCPUs (AMD EPYC)."]}}